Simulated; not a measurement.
{"formula": "C32H26N2O2S4", "space_group": "P-1", "property": "effective masses", "method": {"name": "r²SCAN+rVV10 without spin–orbit coupling or phonons, as the bare bands' conductivity masses, averaged over each edge's carriers at 300 K", "program": "The DFT code and BoltzTraP2 26.3.1"}, "notes": ["A carrier's mass is the harmonic mean over directions.", "The distance to the next band is the least at one k-point, among the states within 0.1 eV of the edge.", "A density-of-states mass gives the effective density of states at 300 K, and can lie under the conductivity mass where a band isn't parabolic.", "Values are capped at 50 mₑ. A heavier mass is only rough, and the interpolation's noise can make it far too light.", "Coordinates of k are in the reciprocal axes of the conventional cell."], "caution": "The crystal's structure or ground state is in some doubt; see the notes after the results.", "values": {"electron_mass_mₑ": 7.0, "electron_masses_by_direction_mₑ": {"at 7° from c": 3.2, "at 2° from b": 11, "at 7° from the normal to the bc plane": 36}, "electron_density_of_states_mass_mₑ": 5.4, "effective_density_of_conduction_states_at_300_K_per_cm3": 3.2e+20, "conduction_bottom_at": "zone-boundary point k = (0.5, 0, 0)", "distance_to_the_next_conduction_band_eV": 0.82, "hole_mass_mₑ": 6.1, "hole_masses_by_direction_mₑ": {"at 21° from [110]": 3.5, "at 17° from [1−10]": 4.9, "normal to the ab plane": "over 50"}, "hole_density_of_states_mass_mₑ": 5.0, "effective_density_of_valence_states_at_300_K_per_cm3": 2.8e+20, "valence_top_at": "zone-boundary point k = (0.5, 0, 0)", "distance_to_the_next_valence_band_eV": 0.75}, "structure": {"cell": {"a": 7.295, "b": 7.836, "c": 11.715, "alpha": 88.25, "beta": 82.59, "gamma": 83.8}, "sites": [["C", "2i", 0.0107, 0.0299, 0.0522], ["C", "2i", 0.0116, 0.4264, 0.8891], ["C", "2i", 0.0233, 0.3529, 0.7779], ["C", "2i", 0.0931, 0.1045, 0.2433], ["C", "2i", 0.1302, 0.621, 0.285], ["C", "2i", 0.138, 0.8633, 0.8789], ["C", "2i", 0.1564, 0.4752, 0.0651], ["C", "2i", 0.1678, 0.399, 0.9516], ["C", "2i", 0.1877, 0.2539, 0.7324], ["C", "2i", 0.2061, 0.7239, 0.6889], ["C", "2i", 0.2905, 0.5266, 0.239], ["C", "2i", 0.304, 0.4544, 0.1301], ["C", "2i", 0.3185, 0.84, 0.6078], ["C", "2i", 0.3263, 0.299, 0.9032], ["C", "2i", 0.3363, 0.2271, 0.7945], ["C", "2i", 0.4456, 0.7404, 0.5143], ["H", "2i", 0.1208, 0.6514, 0.6425], ["H", "2i", 0.1182, 0.6791, 0.3689], ["H", "2i", 0.1936, 0.2003, 0.6477], ["H", "2i", 0.221, 0.9325, 0.5685], ["H", "2i", 0.295, 0.6345, 0.7365], ["H", "2i", 0.3675, 0.6639, 0.4652], ["H", "2i", 0.4093, 0.5081, 0.2864], ["H", "2i", 0.4005, 0.9112, 0.6578], ["H", "2i", 0.4334, 0.3807, 0.0978], ["H", "2i", 0.446, 0.2749, 0.9494], ["H", "2i", 0.4629, 0.1506, 0.7595], ["H", "2i", 0.4474, 0.346, 0.4502], ["H", "2i", 0.5152, 0.8286, 0.454], ["O", "2i", 0.2901, 0.8154, 0.9078], ["N", "2i", 0.0802, 0.824, 0.7752], ["S", "2i", 0.1905, 0.1143, 0.3611], ["S", "2i", 0.2056, 0.9919, 0.1224]], "relaxed_in": "r²SCAN+rVV10", "starting_structure": "a measured one from the Crystallography Open Database"}, "ground_state": {"method": "r²SCAN+rVV10", "program": "dft", "energy_above_hull_meV_per_atom": 157, "magnetic_order": "none"}, "notes_on_the_results": {"notes": ["Holes, whose edge lies at the zone-boundary point k = (0.5, 0, 0): 3.47 mₑ at 21° from [110], 4.92 at 17° from [1−10] and 450 normal to the ab plane, with a harmonic mean of 6.08. Their density-of-states mass, with all bands and valleys, is 5.00 mₑ. At the edge's own wavevector, the next band lies 1.03 eV lower. Among the states within 0.1 eV of the edge, that vertical distance falls to about 0.75 eV.", "The remaining notes are on the crystal's structure and ground state.", "Its volume ends 7% smaller than in the measured structure from which it began. The calculation leaves out thermal and zero-point expansion.", "In our tests on crystals of molecules, so narrow a gap in r²SCAN+rVV10 was typically 25 to 40% narrower than HSE06's, which may itself be too narrow."], "on_the_method": {"known_error": "We have no test on crystals of molecules or on bands as narrow as its electrons' and holes', whose masses depend strongly on the functional, and whose real carriers often hop as small polarons."}}, "run_times": {"this_property": ["r²SCAN+rVV10 single point with band energies, 5 runs (66 atoms, 40 k-points): from 12 s (bands at 7 k-points) to 90 s (bands at 320 k-points) on 16 vCPUs (Intel Xeon), summing to 4.7 min.", "BoltzTraP2, band interpolation and Boltzmann transport (66 atoms, 2 bands, 303 irreducible k-points): 3 s on 4 vCPUs (Intel Xeon).", "Together these used 75 vCPU-minutes."]}}